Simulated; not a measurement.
{"formula": "NaCmBr4", "space_group": "P-1", "property": "relaxed structure and formation energy", "method": {"name": "r²SCAN+rVV10", "program": "dft", "known_error": "On compounds of Pa to Cm in our tests, with or without rVV10, it missed over 50 measured formation enthalpies by 0.07 to 0.08 eV per atom and 147 volumes by 2.2% on average."}, "notes": ["DFT took every step of the relaxation. No distortion of lower symmetry was looked for, except any that an order of spins or orbitals brings, so the crystal may be unstable against one.", "The values with spin–orbit coupling rest on a further run, with no atom moved and the spins started along c. All the others leave it out. With Pa to Cm we haven't tested the coupling's effect on the formation energy against measurement, and it can differ much between functionals and between programs.", "The hull is built from a list of measured and predicted phases of these elements, in the same method. Most of those were relaxed by a learned potential and then loosely by DFT, which in a few left the potential's cell as it was.", "In our tests the cohesive energies of Th to Cm missed by up to 1 eV per atom.", "The density takes Cm's mass number as 247.", "A label such as Br1 counts that element's sites, in the structure's order.", "Our list of phases has no other structure of this formula, so none was compared.", "Nearly all the compounds of Cm from which the hull is built are copies of like elements' compounds, so a missing competing phase is likelier than usual.", "Curium has no stable isotope, so this crystal is radioactive.", "Its gap is called direct or indirect in the zone of the magnetic cell, which is twice as large as the crystal's primitive cell and folds its bands.", "The gap of a halide in r²SCAN+rVV10 is typically 25 to 35% too narrow, by our tests.", "With spin–orbit coupling a gap in r²SCAN+rVV10 is usually too narrow, so it needn't be nearer the real one than the gap without.", "r²SCAN+rVV10 can choose the wrong magnetic order, or give one to a crystal that really has none."], "values": {"formation_energy_eV_per_atom": -1.948, "energy_above_hull_meV_per_atom": 23, "cohesive_energy_eV_per_atom": 3.81, "band_gap_eV": 3.34, "gap_is_direct": true, "least_direct_gap_eV": 3.34, "density_g_per_cm3": 5.49, "volume_Å3_per_atom": 29.75, "magnetic_order": "antiferromagnetic", "kind_of_order_is_decided_in_this_method": true, "net_moment_μB_per_formula_unit": 0.0, "formation_energy_with_spin_orbit_eV_per_atom": -1.93, "band_gap_with_spin_orbit_eV": 2.98, "dimensions_of_bonding": 3, "is_polar": false, "nearest_neighbours_Å": {"Cm–Br": 2.8, "Na–Br": 2.9}, "neighbours": {"Na": "7 Br at 2.90 to 3.22 Å", "Cm": "7 Br at 2.80 to 3.00 Å", "Br1": "2 Cm at 2.94 and 2.97 Å and 2 Na at 3.06 and 3.22 Å", "Br2": "2 Cm at 2.95 and 2.99 Å and 2 Na at 3.01 and 3.15 Å", "Br3": "1 Cm at 2.80 Å and 2 Na at 2.90 and 2.99 Å", "Br4": "2 Cm at 2.89 and 3.00 Å and 1 Na at 3.04 Å"}, "lowest_mixture_of_other_formulas": [{"formula": "CmBr3", "space_group": "Cmcm", "share_of_atoms": 0.667, "formation_energy_eV_per_atom": -2.057, "structure_is_by_analogy": true}, {"formula": "NaBr", "space_group": "Fm-3m", "share_of_atoms": 0.333, "formation_energy_eV_per_atom": -1.8, "structure_is_from": "the Materials Project"}], "energy_above_that_mixture_meV_per_atom": 23}, "structure": {"cell": {"a": 6.892, "b": 7.115, "c": 7.386, "alpha": 90.06, "beta": 88.37, "gamma": 80.43}, "sites": [["Na", "2i", 0.2224, 0.1823, 0.0505], ["Cm", "2i", 0.2095, 0.6991, 0.4411], ["Br", "2i", 0.0618, 0.5003, 0.7559], ["Br", "2i", 0.0903, -0.0011, 0.7181], ["Br", "2i", 0.4011, 0.7771, 0.1177], ["Br", "2i", 0.4203, 0.2983, 0.3862]], "relaxed_in": "r²SCAN+rVV10", "before_relaxation": {"source": "a guess, made by putting other elements into another crystal's structure, with its cell estimated from like compounds, by learned potentials and a fit to DFT's volumes", "space_group": "P-1", "cell": {"a": 7.123, "b": 7.228, "c": 7.491, "alpha": 89.44, "beta": 87.42, "gamma": 78.43}, "sites": [["Na", "2i", 0.2305, 0.1918, 0.0343], ["Cm", "2i", 0.2098, 0.6979, 0.4456], ["Br", "2i", 0.0448, 0.5073, 0.7482], ["Br", "2i", 0.1021, 0.0079, 0.7061], ["Br", "2i", 0.3939, 0.7973, 0.1333], ["Br", "2i", 0.4371, 0.3133, 0.3752]]}}, "notes_on_the_results": {"notes": ["Through its 7 Br, Na shares edges with 3 Na and 4 Cm, and corners with 4 Cm. Through its 7 Br, Cm shares edges with 4 Na and 3 Cm, and corners with 4 Na.", "The formation energy is relative to bcc Na, antiferromagnetic distorted double hcp Cm and solid Br₂.", "The relaxed crystal is itself among the listed phases, one built by analogy with a form of NaGdCl₄."]}, "run_times": {"relaxation_and_ground_state": ["r²SCAN+rVV10 single point, 26 runs (spin-polarised): from 9 s (24 atoms, 18 k-points, light settings) to 92 s (12 atoms, 120 k-points) on 16 vCPUs, summing to 14 min.", "r²SCAN+rVV10 relaxation (12 atoms, 36 k-points, spin-polarised, 9 steps): 4.1 min on 16 vCPUs (Intel Xeon).", "r²SCAN+rVV10 single point with band energies, 3 runs (24 atoms, spin-polarised): from 48 s (12 k-points, bands at 11 k-points) to 2.8 min (60 k-points, bands at 29 k-points) on 16 vCPUs, summing to 4.9 min.", "r²SCAN+rVV10+SOC single point with band energies, 2 runs (24 atoms, 12 k-points): 11 min (bands at 11 k-points) and 71 min (with a search for the band edges over many further k-points) on 16 vCPUs (Intel Xeon).", "Together these used 28 vCPU-hours."]}}